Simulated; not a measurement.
{"formula": "AlPO4", "space_group": "P-1", "property": "refractive index and optical absorption", "method": {"name": "r²SCAN by independent particles, moved to HSE06's gap, without excitons, local fields, phonons or spin–orbit coupling", "program": "dft", "known_error": "In our tests on 54 crystals with direct gaps over 1.2 eV, it missed the refractive index measured below the gap by 3% on average, while Abbe numbers were about a quarter too high, and absorption near the edge was often only half the measured."}, "notes": ["The onsets share the error of HSE06's gap. In our tests on 19 crystals other than halides to which it gave over 6 eV, HSE06 missed the measured gap, mostly an edge of absorption, by 0.65 eV on average, and was usually too narrow.", "The remaining notes are on the crystal's structure and ground state.", "The gap in r²SCAN is typically 20 to 30% too narrow, by our tests."], "caution": "The crystal's structure or ground state is in some doubt; see the notes after the results.", "structure": {"cell": {"a": 5.17, "b": 12.662, "c": 12.691, "alpha": 117.52, "beta": 91.52, "gamma": 92.26}, "sites": [["Al", "2i", 0.2061, 0.378, 0.3579], ["Al", "2i", 0.2078, 0.4206, 0.8426], ["Al", "2i", 0.2171, 0.8674, 0.0143], ["P", "2i", 0.2692, 0.478, 0.6324], ["P", "2i", 0.296, 0.662, 0.0778], ["P", "2i", 0.2958, 0.1447, 0.1295], ["O", "2i", 0.0886, 0.5814, 0.6782], ["O", "2i", 0.1028, 0.6324, 0.1506], ["O", "2i", 0.0983, 0.1611, 0.0469], ["O", "2i", 0.2012, 0.3933, 0.5013], ["O", "2i", 0.2395, 0.4074, 0.7016], ["O", "2i", 0.2527, 0.2309, 0.2588], ["O", "2i", 0.2574, 0.5711, 0.9459], ["O", "2i", 0.2573, 0.7862, 0.0916], ["O", "2i", 0.2675, 0.018, 0.1146], ["O", "2i", 0.4325, 0.83, 0.9009], ["O", "2i", 0.43, 0.3397, 0.8758], ["O", "2i", 0.4507, 0.4724, 0.3512]], "relaxed_in": "r²SCAN", "starting_structure": "a calculated one from the Materials Project"}, "values": {"refractive_index_at_long_wavelengths": 1.35, "electronic_permittivity": 1.82, "refractive_index_at_589_nm": 1.35, "birefringence_at_long_wavelengths": 0.002, "birefringence_at_589_nm": 0.002, "abbe_number": 85, "onset_of_direct_absorption_at_1_per_μm_eV": 9.13, "onset_above_band_gap_eV": 1.6, "onset_of_direct_absorption_at_10_per_μm_eV": 9.57, "direct_absorption_at_589_nm_per_μm": 0, "efficiency_of_an_ideal_solar_cell_0.5_μm_thick_by_direct_absorption_percent": 0.0}, "measured": ["Measured on AlPO4 (P3221): electronic permittivity 2.32 (in the basal plane, optical value quoted from Weber's handbook).", "Measured on AlPO4 (P3221): electronic permittivity 2.35 (along c, optical value quoted from Weber's handbook).", "Measured on AlPO4 (berlinite, P3121): refractive index 1.524 (at 589 nm).", "Measured on AlPO4 (berlinite, hexagonal, P3121): refractive index 1.529 (at 589 nm).", "Measured on AlPO4 (berlinite, P3121): refractive index 1.524 (mean of ordinary and extraordinary indices, wavelength not clearly stated)."], "ground_state": {"method": "r²SCAN", "program": "dft", "energy_above_hull_meV_per_atom": 18, "magnetic_order": "none"}, "notes_on_the_results": {"notes": ["Every transition is moved up by 1.04 eV, which makes the least direct gap 7.53 eV, as in HSE06. That is also its band gap.", "The transition across r²SCAN's least direct gap, at Γ, is forbidden or nearly so: its Kane energy 2|p|²/m is under 0.01 eV. The first transition at that point whose mean Kane energy is 1 eV or more lies 1.81 eV higher.", "Direct absorption that is under 1 per μm, but can still matter in a thick piece, begins at the least direct gap of 7.53 eV.", "Some polarisation reaches 1 per μm at 9.04 eV, and at 9.25 eV all of them do, a spread of 0.21 eV. The first polarisation lies at 31° from c and the last nearly perpendicular to the ac plane, 80° apart.", "Up to 15 eV, the mean ε₂, smoothed by 0.1 eV, has peaks of 2.0 at 11.8 eV and 1.5 at 14.0 eV.", "The remaining notes are on the crystal's structure and ground state.", "The crystal lies 18 meV per atom above another structure of this formula, a measured one (COD 9010367) in space group P3_121."]}, "run_times": {"this_property": ["HSE06 single point with band energies (36 atoms, 12 k-points, bands at 4 k-points): 27 s on 32 vCPUs (AMD EPYC).", "r²SCAN single point with independent-particle optics (36 atoms, 24 k-points, 12-point k-mesh for the optics, 247 bands, k·p interpolation between the k-points): 54 s on 16 vCPUs (AMD EPYC).", "r²SCAN single point with independent-particle optics (36 atoms, 24 k-points, 1 k-point for the optics, 91 empty bands): 25 s on 16 vCPUs (AMD EPYC).", "Together these used 35 vCPU-minutes."]}}